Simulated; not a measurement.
{"formula": "Mg2RhIr5B2", "space_group": "P4/mbm", "property": "Bader charges", "method": {"name": "r²SCAN, with Bader's analysis of the density", "program": "our DFT code", "known_error": "In our tests on over 100 crystals, our DFT code's and VASP's mean charges of an element differed by 0.01 e in the median, and by about 0.3 e at most, in perchlorates, where our DFT code's match a calculation with all the electrons."}, "notes": ["A Bader charge is not an oxidation state: in a salt it's usually smaller, and in an alloy it also counts how the atoms share the space.", "Our own script averages the atoms' charges, and gives any maximum of the density on a bond between two like atoms of a non-metal or metalloid to those atoms.", "Electrons between the atoms, as in an electride, count as an atom's unless the density has a maximum there.", "The values leave out spin–orbit coupling.", "The remaining notes are on the crystal's structure and ground state.", "The magnetic orders were compared without spin–orbit coupling, which is strong on Rh, and can change which is lowest.", "r²SCAN can give a metal moments that are too large, or that the real one lacks, and can choose the wrong order."], "caution": "The crystal's structure or ground state is in some doubt; see the notes after the results.", "structure": {"cell": {"a": 9.536, "c": 2.904}, "sites": [["Mg", "4g", 0.1776, 0.6776, 0], ["Rh", "2a", 0, 0, 0], ["Ir", "2c", 0, 0.5, 0.5], ["Ir", "8j", 0.072, 0.2212, 0.5], ["B", "4g", 0.3766, 0.8766, 0]], "relaxed_in": "r²SCAN", "starting_structure": "a calculated one from the Alexandria database"}, "values": {"mean_charges_e": {"Mg": 1.66, "Rh": -0.05, "Ir": -0.72, "B": 0.17}, "mean_basin_volumes_Å3": {"Mg": 5.2, "Rh": 14.2, "Ir": 19.0, "B": 6.1}}, "ground_state": {"method": "r²SCAN", "program": "our DFT code", "energy_above_hull_meV_per_atom": 51, "magnetic_order": "antiferromagnetic", "kind_of_order_is_decided_in_this_method": false}, "notes_on_the_results": {"notes": ["The remaining notes are on the crystal's structure and ground state.", "The magnetic order is undecided, since the lowest states are too close to rank with confidence."]}, "run_times": {"this_property": ["Our DFT code, r²SCAN single point with Bader charges (20 atoms, 324 k-points, spin-polarised): 2.3 min on 16 vCPUs (Intel Xeon)."]}}